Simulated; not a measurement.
{"formula": "CaCuSF", "space_group": "P4/nmm", "property": "point defect", "of": {"defect": "interstitial F"}, "method": {"name": "r²SCAN supercell at one k-point, searched from several starting structures in PBEsol, corrected for its size, and set against HSE06's band edges", "program": "VASP 6.6.1, with our DFT code for the band edges and the permittivity, and pydefect 0.10.1 for the correction"}, "notes": ["Charges from +1 to −1 were calculated, in a supercell of 64 atoms whose images lie 10.7 Å apart. There, at one mean-value k-point, away from Γ, VASP relaxed eight defect structures with PBEsol, and then, with r²SCAN, the best at each charge that the defect held. A relaxation stops, often at its first step in the second functional, once it is predicted to gain under 4 meV more in the first or 8 meV in the second, and that gain is counted. One that runs out of steps may have up to 50 meV left. The size correction (after Kumagai and Oba) uses a static permittivity of 12.2 to 14.8 by axis.", "Each charge's spin was chosen at a k-point that splits degenerate levels, and in PBEsol unless another came close there, so a higher one may be the true one. Only its likeliest places were calculated, so a lower one may have been missed. Only the nearest neighbours are listed, so longer bonds may be left out.", "The remaining notes are on the crystal's structure and ground state.", "r²SCAN puts Cu's and Ag's filled d levels too high, so such a compound's gap is typically 0.6 to 1.1 eV too narrow, and can close."], "caution": "Some of these results are doubtful; see the notes after them.", "structure": {"origin_choice": 2, "cell": {"a": 3.784, "c": 8.382}, "sites": [["Ca", "2c", 0.25, 0.25, 0.3402], ["Cu", "2a", 0.75, 0.25, 0], ["S", "2c", 0.25, 0.25, 0.8247], ["F", "2b", 0.75, 0.25, 0.5]], "relaxed_in": "r²SCAN", "starting_structure": "a calculated one, made by putting other elements into a structure from the Materials Project or the Crystallography Open Database and relaxing it with the learned potential PET-OMat"}, "values": {"stable_charges": null, "transition_levels": null, "formation_energy_with_fermi_level_at_valence_band_top_eV": null, "formation_energy_with_fermi_level_in_mid_gap_eV": null}, "ground_state": {"method": "r²SCAN", "program": "our DFT code", "energy_above_hull_meV_per_atom": 3, "magnetic_order": "none"}, "notes_on_the_results": {"notes": ["The band edges are HSE06's, by our DFT code, 2.9 eV apart. Aligned by the mean electrostatic potential, HSE06's valence-band top lies 0.68 eV below r²SCAN's, and its conduction-band bottom 0.11 eV above r²SCAN's, whose gap is 2.11 eV with the supercell's settings. Unless it is said below, a deep level stays put while those edges move, so its depth changes by that edge's shift.", "The defect's levels aren't settled, since at a charge of +1 a run didn't finish or didn't settle.", "The study goes on without counting those runs of the defect, so none of the numbers below is settled. That leaves no calculated state at a charge of +1, though one there may be stable. It may lie far lower, so any formation energy below may be far too high, and any charge beyond those that were calculated is a guess. As the Fermi level rises through the gap, the defect's charge goes from 0 to −1. (0/−1) lies 0.78 eV above the valence-band top and 2.11 eV below the conduction-band bottom. A missing state could only deepen the acceptor level.", "At a charge of −1, it has 4 F at 2.36 to 2.40 Å, 5 Ca at 2.39 to 2.59 Å and 1 S at 2.57 Å, and one S atom has moved 1.0 Å away from it. At a charge of 0, with one unpaired electron and 32% of the atoms' spin on one S, it has 1 S at 2.39 Å, 4 F at 2.40 to 2.44 Å and 5 Ca at 2.51 to 2.62 Å, and one S atom has moved 0.9 Å away from it.", "Formation energy, not settled: 2.25 eV with the Fermi level in mid-gap (2.91 eV at the valence-band top and 0.80 eV at the conduction-band bottom), under the conditions of growth that favour the defect most, with a chemical potential, counted from the element at 0 K, of −4.24 eV for F, in equilibrium with elemental Cu, solid CaF₂ from the Materials Project, solid CaS from the Materials Project and solid Cu₃S₂ (structure by analogy). These energies put the crystal 3 meV per atom above its competing phases of other formulas, which is within the functional's error, so it is taken as level with them, which narrows the chemical potentials' range or fixes them.", "At a charge of 0 the defect can capture an electron from the conduction-band bottom, which frees 2.11 eV. Its luminescence isn't settled, since its levels aren't, so these numbers are only for information. The atoms then move, by 1.8 amu^½ Å in mass-weighted distance, and give 0.46 eV to phonons, so the emission peaks at 1.65 eV. Of that relaxation, 0.24 eV is the correction for the cell's size, mostly for the ions' polarisation beyond it. The motion and its forces are only those within the cell. By the forces that set off that motion, the phonons' mean energy is 38 meV, and so the Huang–Rhys factor is 12. That makes the band 0.31 eV wide at half its height in the cold, and 0.40 eV at 300 K. The two states' parabolas cross 1.5 eV up, which is the classical barrier to capture without light. Any error in HSE06's gap passes into these energies.", "At a charge of +1 at least one starting structure didn't settle, or rearranged the whole cell, and is left out."], "on_the_method": {"known_error": "This sort of defect wasn't checked systematically, but donors' levels deeper than 0.1 eV were 0.4 eV from measured ones on average, and anion vacancies' 0.6 eV; formation energies were 0.5 eV off for Schottky and Frenkel pairs, nearly all in halides, and a like calculation of neutral oxygen vacancies was 0.8 eV off."}}, "run_times": {"this_property": ["Our DFT code, r²SCAN single point (8 atoms, 72 k-points): 7 s on 4 vCPUs (AMD EPYC).", "Our DFT code, HSE06 single point (8 atoms, 72 k-points): 14 s on 16 vCPUs (AMD EPYC).", "Our DFT code, r²SCAN single point with band energies (8 atoms, 144 k-points, bands at 4 k-points): 9 s on 4 vCPUs (AMD EPYC).", "Our DFT code, r²SCAN DFPT Γ-point phonons, permittivity and Born charges with their ground state (8 atoms, 128 k-points, further k-points of its own for the field's response): 27 s on 16 vCPUs (AMD EPYC).", "pydefect, finite-size charge corrections, 16 runs: 1 to 2 s each on 4 vCPUs, summing to 26 s.", "Its runs, timed or not, include those on the perfect crystal, and any on an element, but not those behind its hull of competing phases."]}}